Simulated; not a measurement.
{"formula": "C2H6CdO6", "space_group": "P2_1/c", "property": "surface energy and band edges", "of": {"face": "(0 1 0)", "termination": "HO, with O at 0.20 Å beneath it as cut"}, "method": {"name": "r²SCAN+rVV10 on a slab, with HSE06 for the band edges that are marked so", "program": "dft", "known_error": "In our tests on ten faces, ionisation energies were on average 0.4 eV off in HSE06 and 0.8 in r²SCAN, and up to 1.1 and 1.7 too low (MgO), and seven faces' affinities 0.3 and 0.4 eV off on average, and up to 0.9 and 1.2; the surface energy is untested."}, "notes": ["The band edges are the crystal's own, and leave out the face's states in the gap.", "The cut breaks 4.7 Cd–O (2.27 to 2.35 Å) bonds per nm², besides 2.3 H···O (1.72 Å) hydrogen bonds, for the two new faces together.", "The slab is bare and stoichiometric. A learned potential (PET-OMat) chose its cut and starting positions, from which r²SCAN+rVV10 relaxed it, with its middle held. A reconstruction may have been missed.", "The remaining notes are on the crystal's structure and ground state.", "The gap in r²SCAN+rVV10 is typically 20 to 30% too narrow, by our tests."], "structure": {"cell": {"a": 8.921, "b": 7.208, "c": 9.662, "beta": 97.39}, "sites": [["Cd", "2a", 0, 0, 0], ["Cd", "2d", 0.5, 0, 0.5], ["H", "4e", 0.0493, 0.1508, 0.2792], ["H", "4e", 0.1679, 0.0402, 0.6253], ["H", "4e", 0.2095, 0.1002, 0.2335], ["H", "4e", 0.2606, 0.6323, 0.4482], ["H", "4e", 0.3, 0.0783, 0.9763], ["H", "4e", 0.4157, 0.7655, 0.7539], ["C", "4e", 0.1647, 0.5977, 0.076], ["C", "4e", 0.4744, 0.1774, 0.2012], ["O", "4e", 0.0545, 0.7012, 0.0909], ["O", "4e", 0.1061, 0.1378, 0.1987], ["O", "4e", 0.2309, 0.5051, 0.4182], ["O", "4e", 0.2716, 0.6425, 0.0085], ["O", "4e", 0.4069, 0.0702, 0.275], ["O", "4e", 0.4228, 0.2242, 0.0786]], "relaxed_in": "r²SCAN+rVV10", "starting_structure": "a calculated one from the Materials Project", "slab": {"atoms": 180, "thickness_A": 21.6, "surface_cell": {"a": 8.92, "b": 9.66, "gamma": 97.4}}}, "values": {"surface_energy_J_per_m2": 0.36, "ionisation_energy_eV": 7.28, "electron_affinity_eV": 2.05, "ionisation_energy_hse06_eV": 8.12, "electron_affinity_hse06_eV": 1.56, "gap_at_face_eV": 4.78, "filled_surface_states_above_valence_top_eV": 0.45, "tensile_surface_stress_averaged_over_directions_N_per_m": 0.5, "outer_atoms_move_out_from_slab_middle_A": {"O": -0.25, "H": 0.27}}, "ground_state": {"method": "r²SCAN+rVV10", "program": "dft", "energy_above_hull_meV_per_atom": 91, "magnetic_order": "none"}, "run_times": {"this_property": ["The learned potential PET-OMat, first guess at the structure, which DFT may not use (60 atoms): 15 s on 4 vCPUs (Intel Xeon).", "The learned potential PET-OMat, screening and relaxations of candidate slabs, 4 runs: from 9.8 min (at most 128 atoms, 1 face) to 22 min (at most 200 atoms, 5 faces) on 16 vCPUs, summing to 61 min.", "r²SCAN+rVV10 relaxation in a fixed cell, 7 runs (cell with vacuum): from 57 s (120 atoms, 6 k-points, 9 steps) to 2.9 min (120 atoms, 4 k-points, 25 steps) on 16 vCPUs, summing to 12 min.", "r²SCAN+rVV10 single point, 14 runs: from 8 s (60 atoms, 3×3×3 k-mesh) to 66 s (180 atoms, 9 k-points, cell with vacuum) on 16 vCPUs, summing to 7.7 min.", "r²SCAN+rVV10 single point with band energies, 5 runs: from 7 s (60 atoms, 12 k-points, bands at 1 k-point) to 5.8 min (180 atoms, 9 k-points, bands at 16 k-points, cell with vacuum) on 16 vCPUs, summing to 10 min.", "HSE06 single point with band energies (60 atoms, 12 k-points, bands at 3 k-points): 34 s on 16 vCPUs (AMD EPYC).", "HSE06 single point, 3 runs (120 atoms, 4 k-points, cell with vacuum): 94 s to 1.7 min each on 16 vCPUs (AMD EPYC), summing to 4.9 min.", "Together these used 26 vCPU-hours.", "These runs were for 4 cuts of its faces together."]}}